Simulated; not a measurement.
{"material": "amorphous Zn₀.₆Ti₀.₄O₁.₄ on GaN", "family": "amorphous insulators on GaN and silicon carbide", "design": {"channel": "GaN", "host": "Zn", "guest": "Ti", "share": 0.4, "nitrogen": 0}, "what": "one periodic stack of amorphous Zn₀.₆Ti₀.₄O₁.₄ and GaN(0001), with two interfaces", "formula": "Ga120Ti21Zn32H18N120O83", "method": "Quenched from the melt with the learned potential PET-MAD, and partly relaxed in r²SCAN with the channel's inner planes held. The barriers use this stack's line-up, HSE06 edges for the channel, and dielectric-dependent PBE0 edges for the vibrating glass. The channel is two mirrored halves, whose backs are capped with hydrogen and face each other across a gap.", "check_against_measurements": {"summary": "Barriers for holes were compared with 18 photoemission values from three groups, mostly of simple oxides on GaN. A change of insulator within one group's values was 0.63 eV off, against 1.03 eV for predicting no change, but among the metal oxides alone it was hardly better than predicting no change. Barriers for electrons failed the same check (1.6 eV off, no better than no change), and oxynitrides, the interface's own dipole and the other properties are unchecked.", "properties": {"barrier for holes": {"bar": "missed, with an error in a change of 0.63 eV, where 0.5 was allowed and predicting no change gives 1.03", "least_change_taken_as_resolved": "0.65 eV"}}, "failed": {"barrier for electrons": "an error in a change of 1.63 eV, against a bar of 0.50 and 1.60 for predicting no change"}}, "known_limit": "Against 12 measured cases on GaN and SiC, ten of this method's conduction edges were within about 0.8 eV, as often high as low. MgO's was about 3 eV too low, and that of an oxide of Al and Ti 1.5 eV too high. So a change in the barrier for electrons between insulators was no better than predicting none.", "caveats": ["By our own rule, a cell is partly crystallised if its cations' strongest Bragg peak is over half a perfect crystal's. Glassy ones have 0.15 to 0.4 of it, and some lie between.", "The hybrid's gaps of these glasses can miss those of real films by about 2 eV either way. Silica's is 9.9 eV against a measured 8.9 (Afanas'ev and Stesmans, 2000), and MgO's barriers on GaN are 2.3 eV for holes and 0.1 for electrons, against a measured 1.2 and 2.8 (Supardan and colleagues, 2019)."], "against_photoemission": "This very pair wasn't compared. In the check's ZnO on GaN, the barrier for holes is 0.71 eV below one group's measured value. This design may miss by another amount.", "quench_ps": 14.4, "partly_crystallised": false, "strongest_bragg_peak_of_the_cations": 0.406, "barriers_ev": {"electrons": 0.752, "holes": 0.893}, "r2scan_gap_at_one_k_point_ev": 2.428, "largest_force_left_ev_angstrom": 0.127, "structure_from_learned_potential": {"lattice_angstrom": [[9.567, 5.524, 0.0], [-9.567, 5.524, 0.0], [0.0, 0.0, 46.445]], "sites_fractional": [["Ga", 0.0012, 0.5046, 0.6039], ["Ga", 0.1703, 0.8345, 0.6065], ["Ga", 0.0024, 0.0018, 0.6025], ["Ga", 0.1722, 0.3357, 0.6039], ["Ga", 0.3338, 0.6695, 0.6048], ["Ga", 0.3368, 0.1659, 0.6037], ["Ga", 0.5007, 0.4991, 0.604], ["Ga", 0.67, 0.8357, 0.6029], ["Ga", 0.5088, 0.0034, 0.6034], ["Ga", 0.6718, 0.3364, 0.6035], ["Ga", 0.8338, 0.6668, 0.6031], ["Ga", 0.8392, 0.1716, 0.6045], ["N", 0.168, 0.6696, 0.5907], ["N", 0.337, 0.9987, 0.591], ["N", 0.1713, 0.1688, 0.5899], ["N", 0.3362, 0.5035, 0.5905], ["N", 0.5016, 0.8337, 0.59], ["N", 0.503, 0.3332, 0.5903], ["N", 0.6672, 0.6666, 0.59], ["N", 0.8363, 0.0043, 0.5898], ["N", 0.6731, 0.171, 0.5899], ["N", 0.8354, 0.5021, 0.5894], ["N", 0.0036, 0.8336, 0.5907], ["N", 0.0053, 0.3382, 0.5908], ["Ga", 0.167, 0.6673, 0.5486], ["Ga", 0.3332, 0.9991, 0.5487], ["Ga", 0.1675, 0.1673, 0.548], ["Ga", 0.3337, 0.5006, 0.5484], ["Ga", 0.4998, 0.833, 0.5482], ["Ga", 0.5004, 0.3333, 0.5482], ["Ga", 0.6665, 0.6664, 0.5481], ["Ga", 0.8336, 0.0008, 0.548], ["Ga", 0.6676, 0.1672, 0.5481], ["Ga", 0.8336, 0.5001, 0.5478], ["Ga", 0.0009, 0.833, 0.5485], ["Ga", 0.0006, 0.334, 0.5485], ["N", 0.0, 0.5, 0.5344], ["N", 0.1667, 0.8333, 0.5344], ["N", 0.0, 0.0, 0.5344], ["N", 0.1667, 0.3333, 0.5344], ["N", 0.3333, 0.6667, 0.5344], ["N", 0.3333, 0.1667, 0.5344], ["N", 0.5, 0.5, 0.5344], ["N", 0.6667, 0.8333, 0.5344], ["N", 0.5, 0.0, 0.5344], ["N", 0.6667, 0.3333, 0.5344], ["N", 0.8333, 0.6667, 0.5344], ["N", 0.8333, 0.1667, 0.5344], ["Ga", 0.0, 0.5, 0.4923], ["Ga", 0.1667, 0.8333, 0.4923], ["Ga", 0.0, 0.0, 0.4923], ["Ga", 0.1667, 0.3333, 0.4923], ["Ga", 0.3333, 0.6667, 0.4923], ["Ga", 0.3333, 0.1667, 0.4923], ["Ga", 0.5, 0.5, 0.4923], ["Ga", 0.6667, 0.8333, 0.4923], ["Ga", 0.5, 0.0, 0.4923], ["Ga", 0.6667, 0.3333, 0.4923], ["Ga", 0.8333, 0.6667, 0.4923], ["Ga", 0.8333, 0.1667, 0.4923], ["N", 0.1667, 0.6667, 0.4785], ["N", 0.3333, 1.0, 0.4785], ["N", 0.1667, 0.1667, 0.4785], ["N", 0.3333, 0.5, 0.4785], ["N", 0.5, 0.8333, 0.4785], ["N", 0.5, 0.3333, 0.4785], ["N", 0.6667, 0.6667, 0.4785], ["N", 0.8333, 1.0, 0.4785], ["N", 0.6667, 0.1667, 0.4785], ["N", 0.8333, 0.5, 0.4785], ["N", 0.0, 0.8333, 0.4785], ["N", 1.0, 0.3333, 0.4785], ["Ga", 0.1667, 0.6667, 0.4363], ["Ga", 0.3333, 1.0, 0.4363], ["Ga", 0.1667, 0.1667, 0.4363], ["Ga", 0.3333, 0.5, 0.4363], ["Ga", 0.5, 0.8333, 0.4363], ["Ga", 0.5, 0.3333, 0.4363], ["Ga", 0.6667, 0.6667, 0.4363], ["Ga", 0.8333, 1.0, 0.4363], ["Ga", 0.6667, 0.1667, 0.4363], ["Ga", 0.8333, 0.5, 0.4363], ["Ga", 0.0, 0.8333, 0.4363], ["Ga", 1.0, 0.3333, 0.4363], ["N", 0.0, 0.5, 0.4226], ["N", 0.1667, 0.8333, 0.4226], ["N", 0.0, 0.0, 0.4226], ["N", 0.1667, 0.3333, 0.4226], ["N", 0.3333, 0.6667, 0.4226], ["N", 0.3333, 0.1667, 0.4226], ["N", 0.5, 0.5, 0.4226], ["N", 0.6667, 0.8333, 0.4226], ["N", 0.5, 0.0, 0.4226], ["N", 0.6667, 0.3333, 0.4226], ["N", 0.8333, 0.6667, 0.4226], ["N", 0.8333, 0.1667, 0.4226], ["Ga", 0.0, 0.5, 0.3804], ["Ga", 0.1667, 0.8333, 0.3804], ["Ga", 0.0, 0.0, 0.3804], ["Ga", 0.1667, 0.3333, 0.3804], ["Ga", 0.3333, 0.6667, 0.3804], ["Ga", 0.3333, 0.1667, 0.3804], ["Ga", 0.5, 0.5, 0.3804], ["Ga", 0.6667, 0.8333, 0.3804], ["Ga", 0.5, 0.0, 0.3804], ["Ga", 0.6667, 0.3333, 0.3804], ["Ga", 0.8333, 0.6667, 0.3804], ["Ga", 0.8333, 0.1667, 0.3804], ["N", 0.1667, 0.6667, 0.3666], ["N", 0.3333, 1.0, 0.3666], ["N", 0.1667, 0.1667, 0.3666], ["N", 0.3333, 0.5, 0.3666], ["N", 0.5, 0.8333, 0.3666], ["N", 0.5, 0.3333, 0.3666], ["N", 0.6667, 0.6667, 0.3666], ["N", 0.8333, 1.0, 0.3666], ["N", 0.6667, 0.1667, 0.3666], ["N", 0.8333, 0.5, 0.3666], ["N", 0.0, 0.8333, 0.3666], ["N", 1.0, 0.3333, 0.3666], ["H", 0.3333, 1.0, 0.3447], ["H", 0.1667, 0.1667, 0.3447], ["H", 0.3333, 0.5, 0.3447], ["H", 0.5, 0.8333, 0.3447], ["H", 0.6667, 0.6667, 0.3447], ["H", 0.6667, 0.1667, 0.3447], ["H", 0.8333, 0.5, 0.3447], ["H", 0.0, 0.8333, 0.3447], ["H", 1.0, 0.3333, 0.3447], ["Ga", 0.9956, 0.4974, 0.0004], ["Ga", 0.1663, 0.8353, 0.0001], ["Ga", 0.9987, 0.0023, 0.9997], ["Ga", 0.1634, 0.3326, 0.999], ["Ga", 0.3295, 0.6673, 0.9994], ["Ga", 0.3338, 0.1695, 0.9996], ["Ga", 0.4984, 0.5002, 0.0005], ["Ga", 0.6649, 0.835, 0.0009], ["Ga", 0.498, 0.9999, 0.0006], ["Ga", 0.6653, 0.3313, 0.0001], ["Ga", 0.8325, 0.6671, 0.0021], ["Ga", 0.8308, 0.1648, 0.9997], ["N", 0.1622, 0.6659, 0.0138], ["N", 0.3322, 0.0023, 0.0138], ["N", 0.1676, 0.1687, 0.0137], ["N", 0.3311, 0.5009, 0.013], ["N", 0.4971, 0.8323, 0.0138], ["N", 0.5001, 0.3348, 0.0137], ["N", 0.6645, 0.6674, 0.0142], ["N", 0.8316, 0.9995, 0.0141], ["N", 0.665, 0.1646, 0.0142], ["N", 0.8298, 0.4987, 0.0142], ["N", 0.9995, 0.8355, 0.0138], ["N", 0.9975, 0.332, 0.0137], ["Ga", 0.166, 0.6665, 0.0557], ["Ga", 0.3333, 0.0005, 0.0558], ["Ga", 0.1672, 0.1671, 0.0556], ["Ga", 0.3326, 0.5, 0.0554], ["Ga", 0.4995, 0.8331, 0.0558], ["Ga", 0.5001, 0.3333, 0.0558], ["Ga", 0.6662, 0.6667, 0.0562], ["Ga", 0.8334, 0.0002, 0.0559], ["Ga", 0.6668, 0.1663, 0.0559], ["Ga", 0.8328, 0.4993, 0.0561], ["Ga", 0.0004, 0.8343, 0.0559], ["Ga", 0.9999, 0.333, 0.0556], ["N", 0.0, 0.5, 0.0697], ["N", 0.1667, 0.8333, 0.0697], ["N", 0.0, 0.0, 0.0697], ["N", 0.1667, 0.3333, 0.0697], ["N", 0.3333, 0.6667, 0.0697], ["N", 0.3333, 0.1667, 0.0697], ["N", 0.5, 0.5, 0.0697], ["N", 0.6667, 0.8333, 0.0697], ["N", 0.5, 0.0, 0.0697], ["N", 0.6667, 0.3333, 0.0697], ["N", 0.8333, 0.6667, 0.0697], ["N", 0.8333, 0.1667, 0.0697], ["Ga", 0.0, 0.5, 0.1118], ["Ga", 0.1667, 0.8333, 0.1118], ["Ga", 0.0, 0.0, 0.1118], ["Ga", 0.1667, 0.3333, 0.1118], ["Ga", 0.3333, 0.6667, 0.1118], ["Ga", 0.3333, 0.1667, 0.1118], ["Ga", 0.5, 0.5, 0.1118], ["Ga", 0.6667, 0.8333, 0.1118], ["Ga", 0.5, 0.0, 0.1118], ["Ga", 0.6667, 0.3333, 0.1118], ["Ga", 0.8333, 0.6667, 0.1118], ["Ga", 0.8333, 0.1667, 0.1118], ["N", 0.1667, 0.6667, 0.1256], ["N", 0.3333, 1.0, 0.1256], ["N", 0.1667, 0.1667, 0.1256], ["N", 0.3333, 0.5, 0.1256], ["N", 0.5, 0.8333, 0.1256], ["N", 0.5, 0.3333, 0.1256], ["N", 0.6667, 0.6667, 0.1256], ["N", 0.8333, 1.0, 0.1256], ["N", 0.6667, 0.1667, 0.1256], ["N", 0.8333, 0.5, 0.1256], ["N", 0.0, 0.8333, 0.1256], ["N", 1.0, 0.3333, 0.1256], ["Ga", 0.1667, 0.6667, 0.1678], ["Ga", 0.3333, 1.0, 0.1678], ["Ga", 0.1667, 0.1667, 0.1678], ["Ga", 0.3333, 0.5, 0.1678], ["Ga", 0.5, 0.8333, 0.1678], ["Ga", 0.5, 0.3333, 0.1678], ["Ga", 0.6667, 0.6667, 0.1678], ["Ga", 0.8333, 1.0, 0.1678], ["Ga", 0.6667, 0.1667, 0.1678], ["Ga", 0.8333, 0.5, 0.1678], ["Ga", 0.0, 0.8333, 0.1678], ["Ga", 1.0, 0.3333, 0.1678], ["N", 0.0, 0.5, 0.1815], ["N", 0.1667, 0.8333, 0.1815], ["N", 0.0, 0.0, 0.1815], ["N", 0.1667, 0.3333, 0.1815], ["N", 0.3333, 0.6667, 0.1815], ["N", 0.3333, 0.1667, 0.1815], ["N", 0.5, 0.5, 0.1815], ["N", 0.6667, 0.8333, 0.1815], ["N", 0.5, 0.0, 0.1815], ["N", 0.6667, 0.3333, 0.1815], ["N", 0.8333, 0.6667, 0.1815], ["N", 0.8333, 0.1667, 0.1815], ["Ga", 0.0, 0.5, 0.2237], ["Ga", 0.1667, 0.8333, 0.2237], ["Ga", 0.0, 0.0, 0.2237], ["Ga", 0.1667, 0.3333, 0.2237], ["Ga", 0.3333, 0.6667, 0.2237], ["Ga", 0.3333, 0.1667, 0.2237], ["Ga", 0.5, 0.5, 0.2237], ["Ga", 0.6667, 0.8333, 0.2237], ["Ga", 0.5, 0.0, 0.2237], ["Ga", 0.6667, 0.3333, 0.2237], ["Ga", 0.8333, 0.6667, 0.2237], ["Ga", 0.8333, 0.1667, 0.2237], ["N", 0.1667, 0.6667, 0.2375], ["N", 0.3333, 1.0, 0.2375], ["N", 0.1667, 0.1667, 0.2375], ["N", 0.3333, 0.5, 0.2375], ["N", 0.5, 0.8333, 0.2375], ["N", 0.5, 0.3333, 0.2375], ["N", 0.6667, 0.6667, 0.2375], ["N", 0.8333, 1.0, 0.2375], ["N", 0.6667, 0.1667, 0.2375], ["N", 0.8333, 0.5, 0.2375], ["N", 0.0, 0.8333, 0.2375], ["N", 1.0, 0.3333, 0.2375], ["H", 0.3333, 1.0, 0.2594], ["H", 0.1667, 0.1667, 0.2594], ["H", 0.3333, 0.5, 0.2594], ["H", 0.5, 0.8333, 0.2594], ["H", 0.6667, 0.6667, 0.2594], ["H", 0.6667, 0.1667, 0.2594], ["H", 0.8333, 0.5, 0.2594], ["H", 0.0, 0.8333, 0.2594], ["H", 1.0, 0.3333, 0.2594], ["O", 0.085, 0.1794, 0.7454], ["Ti", 0.1802, 0.671, 0.6792], ["O", 0.8518, 0.184, 0.6449], ["Ti", 0.0473, 0.6468, 0.883], ["O", 0.1671, 0.3199, 0.8596], ["O", 0.4471, 0.7342, 0.7413], ["O", 0.1366, 0.1101, 0.6987], ["Ti", 0.3761, 0.8491, 0.7315], ["Zn", 0.1698, 0.0105, 0.9393], ["Ti", 0.0113, 0.3321, 0.8478], ["O", 0.4986, 0.0156, 0.8597], ["Zn", 0.7721, 0.7481, 0.7711], ["O", 0.7857, 0.3916, 0.8039], ["Zn", 0.3607, 0.0008, 0.6628], ["O", 0.015, 0.8014, 0.9092], ["Zn", 0.6668, 0.9904, 0.9361], ["Ti", 0.4132, 0.5762, 0.7634], ["Zn", 0.4808, 0.8173, 0.8739], ["Zn", 0.8115, 0.3743, 0.7345], ["O", 0.3928, 0.407, 0.75], ["O", 0.8531, 0.2447, 0.7544], ["Zn", 0.1351, 0.1308, 0.8741], ["O", 0.6631, 0.1681, 0.9164], ["O", 0.4151, 0.831, 0.8143], ["Ti", 0.495, 0.0153, 0.8194], ["Ti", 0.2589, 0.2316, 0.7283], ["Zn", 0.7251, 0.0734, 0.7341], ["O", 0.5294, 0.0217, 0.7405], ["Zn", 0.8107, 0.0065, 0.8705], ["O", 0.3417, 0.006, 0.9181], ["Zn", 0.0058, 0.7039, 0.7263], ["O", 0.5361, 0.0153, 0.6429], ["O", 0.7082, 0.6831, 0.9083], ["O", 0.3352, 0.1571, 0.6439], ["Ti", 0.9666, 0.986, 0.7225], ["O", 0.3156, 0.4718, 0.9115], ["Zn", 0.9976, 0.6712, 0.944], ["O", 0.0355, 0.5002, 0.8612], ["O", 0.0116, 0.0269, 0.9607], ["O", 0.1832, 0.7895, 0.8627], ["O", 0.6861, 0.345, 0.6437], ["Zn", 0.6593, 0.6586, 0.6617], ["Zn", 0.4956, 0.3205, 0.6643], ["Ti", 0.877, 0.786, 0.8873], ["Zn", 0.2843, 0.1154, 0.8198], ["O", 0.9489, 0.9439, 0.8612], ["Zn", 0.1726, 0.9503, 0.7677], ["Ti", 0.8305, 0.4992, 0.6684], ["O", 0.6618, 0.2995, 0.9608], ["Zn", 0.9915, 0.8299, 0.6616], ["O", 0.0021, 0.0022, 0.6421], ["O", 0.9341, 0.5537, 0.7542], ["O", 0.9994, 0.2997, 0.8095], ["O", 0.5133, 0.5134, 0.96], ["O", 0.3098, 0.6814, 0.9602], ["Ti", 0.9104, 0.5626, 0.7947], ["O", 0.8249, 0.6571, 0.6433], ["O", 0.2884, 0.1231, 0.8593], ["O", 0.522, 0.1652, 0.6851], ["O", 0.0007, 0.8622, 0.7418], ["O", 0.6636, 0.8229, 0.9603], ["Zn", 0.3468, 0.5172, 0.6652], ["Zn", 0.3322, 0.3443, 0.9396], ["Ti", 0.6708, 0.6708, 0.9465], ["O", 0.1773, 0.3325, 0.6442], ["Zn", 0.1707, 0.162, 0.6589], ["O", 0.6917, 0.5157, 0.6915], ["O", 0.3633, 0.8493, 0.6889], ["O", 0.4839, 0.9874, 0.9606], ["O", 0.8604, 0.6393, 0.868], ["O", 0.8179, 0.3511, 0.6912], ["O", 0.4052, 0.3492, 0.6995], ["O", 0.3467, 0.632, 0.8593], ["O", 0.162, 0.3345, 0.9594], ["O", 0.6604, 0.0423, 0.8063], ["Ti", 0.9848, 0.1494, 0.9344], ["O", 0.5265, 0.3211, 0.9126], ["O", 0.8302, 0.1553, 0.9601], ["Zn", 0.8023, 0.2322, 0.7962], ["O", 0.5255, 0.6785, 0.6866], ["O", 0.6761, 0.8383, 0.6424], ["O", 0.4396, 0.1204, 0.7989], ["O", 0.6465, 0.8537, 0.8519], ["O", 0.8299, 0.4662, 0.9105], ["Ti", 0.6726, 0.1697, 0.6709], ["Zn", 0.5085, 0.8289, 0.6633], ["Zn", 0.2369, 0.6866, 0.8334], ["O", 0.6211, 0.3476, 0.7414], ["Zn", 0.8316, 0.9991, 0.6622], ["O", 0.1529, 0.6597, 0.9153], ["O", 0.4786, 0.8502, 0.9136], ["O", 0.8828, 0.8837, 0.69], ["Zn", 0.1693, 0.4964, 0.935], ["O", 0.3297, 0.6766, 0.6445], ["O", 0.9894, 0.6586, 0.6858], ["Ti", 0.3414, 0.8355, 0.9375], ["O", 0.1673, 0.8419, 0.9601], ["O", 0.8247, 0.6699, 0.9617], ["O", 0.9876, 0.5078, 0.6439], ["Zn", 0.9485, 0.8893, 0.8193], ["O", 0.9706, 0.49, 0.9607], ["O", 0.3064, 0.1167, 0.7442], ["Zn", 0.6343, 0.7798, 0.7184], ["O", 0.179, 0.69, 0.72], ["Ti", 0.3449, 0.4771, 0.8738], ["Zn", 0.1621, 0.6367, 0.7654], ["Zn", 0.0552, 0.3059, 0.7687], ["O", 0.1694, 0.5043, 0.6842], ["O", 0.2671, 0.846, 0.762], ["O", 0.8704, 0.703, 0.7996], ["Zn", 0.315, 0.984, 0.877], ["O", 0.0917, 0.6223, 0.8052], ["O", 0.1177, 0.0095, 0.8003], ["O", 0.7076, 0.0469, 0.6909], ["O", 0.1357, 0.1499, 0.9148], ["O", 0.7889, 0.9372, 0.7378], ["Ti", 0.5669, 0.4569, 0.7236], ["O", 0.7827, 0.8843, 0.7998], ["O", 0.5115, 0.4836, 0.8693], ["Zn", 0.6729, 0.1832, 0.8746], ["O", 0.5125, 0.66, 0.7959], ["O", 0.4935, 0.4866, 0.6438], ["O", 0.2248, 0.5011, 0.7681], ["Ti", 0.8364, 0.3392, 0.934], ["O", 0.8375, 0.0151, 0.912], ["O", 0.3518, 0.1863, 0.9592], ["O", 0.8441, 0.1892, 0.8602], ["O", 0.6344, 0.63, 0.7435], ["O", 0.9801, 0.3164, 0.9189], ["Ti", 0.509, 0.1824, 0.9352], ["Zn", 0.4927, 0.1616, 0.7575], ["Ti", 0.6547, 0.4536, 0.8842], ["O", 0.6572, 0.3371, 0.8611], ["Zn", 0.0202, 0.3567, 0.6599], ["Ti", 0.6146, 0.8395, 0.8131], ["O", 0.1735, 0.8399, 0.6473]]}, "structure_after_r2scan": {"lattice_angstrom": [[9.567, 5.524, 0.0], [-9.567, 5.524, 0.0], [0.0, 0.0, 46.445]], "sites_fractional": [["Ga", 0.9999, 0.5046, 0.6039], ["Ga", 0.169, 0.8342, 0.6065], ["Ga", 0.0009, 0.0014, 0.6026], ["Ga", 0.171, 0.3353, 0.6042], ["Ga", 0.3327, 0.6694, 0.6047], ["Ga", 0.3357, 0.1654, 0.6039], ["Ga", 0.4992, 0.4986, 0.6042], ["Ga", 0.6685, 0.8353, 0.603], ["Ga", 0.5076, 0.0032, 0.6034], ["Ga", 0.6707, 0.336, 0.6034], ["Ga", 0.8321, 0.6662, 0.6033], ["Ga", 0.8381, 0.1714, 0.6045], ["N", 0.167, 0.6696, 0.5907], ["N", 0.3359, 0.9986, 0.591], ["N", 0.1702, 0.1686, 0.5901], ["N", 0.3349, 0.5031, 0.5906], ["N", 0.5006, 0.8337, 0.59], ["N", 0.5018, 0.3329, 0.5904], ["N", 0.6659, 0.6663, 0.5901], ["N", 0.8351, 0.004, 0.5898], ["N", 0.6723, 0.1708, 0.5899], ["N", 0.8342, 0.502, 0.5894], ["N", 0.0023, 0.8333, 0.5908], ["N", 0.0045, 0.3382, 0.5908], ["Ga", 0.1668, 0.6675, 0.5487], ["Ga", 0.3332, 0.9992, 0.5487], ["Ga", 0.1675, 0.1674, 0.5482], ["Ga", 0.3336, 0.5007, 0.5485], ["Ga", 0.4997, 0.8331, 0.5482], ["Ga", 0.5003, 0.3333, 0.5483], ["Ga", 0.6664, 0.6664, 0.5482], ["Ga", 0.8334, 0.0009, 0.548], ["Ga", 0.6676, 0.1673, 0.5481], ["Ga", 0.8335, 0.5003, 0.5479], ["Ga", 0.0008, 0.833, 0.5486], ["Ga", 0.0007, 0.334, 0.5486], ["N", 0.0, 0.5, 0.5344], ["N", 0.1667, 0.8333, 0.5344], ["N", 0.0, 0.0, 0.5344], ["N", 0.1667, 0.3333, 0.5344], ["N", 0.3333, 0.6667, 0.5344], ["N", 0.3333, 0.1667, 0.5344], ["N", 0.5, 0.5, 0.5344], ["N", 0.6667, 0.8333, 0.5344], ["N", 0.5, 0.0, 0.5344], ["N", 0.6667, 0.3333, 0.5344], ["N", 0.8333, 0.6667, 0.5344], ["N", 0.8333, 0.1667, 0.5344], ["Ga", 0.0, 0.5, 0.4923], ["Ga", 0.1667, 0.8333, 0.4923], ["Ga", 0.0, 0.0, 0.4923], ["Ga", 0.1667, 0.3333, 0.4923], ["Ga", 0.3333, 0.6667, 0.4923], ["Ga", 0.3333, 0.1667, 0.4923], ["Ga", 0.5, 0.5, 0.4923], ["Ga", 0.6667, 0.8333, 0.4923], ["Ga", 0.5, 0.0, 0.4923], ["Ga", 0.6667, 0.3333, 0.4923], ["Ga", 0.8333, 0.6667, 0.4923], ["Ga", 0.8333, 0.1667, 0.4923], ["N", 0.1667, 0.6667, 0.4785], ["N", 0.3333, 1.0, 0.4785], ["N", 0.1667, 0.1667, 0.4785], ["N", 0.3333, 0.5, 0.4785], ["N", 0.5, 0.8333, 0.4785], ["N", 0.5, 0.3333, 0.4785], ["N", 0.6667, 0.6667, 0.4785], ["N", 0.8333, 1.0, 0.4785], ["N", 0.6667, 0.1667, 0.4785], ["N", 0.8333, 0.5, 0.4785], ["N", 0.0, 0.8333, 0.4785], ["N", 1.0, 0.3333, 0.4785], ["Ga", 0.1667, 0.6667, 0.4363], ["Ga", 0.3333, 1.0, 0.4363], ["Ga", 0.1667, 0.1667, 0.4363], ["Ga", 0.3333, 0.5, 0.4363], ["Ga", 0.5, 0.8333, 0.4363], ["Ga", 0.5, 0.3333, 0.4363], ["Ga", 0.6667, 0.6667, 0.4363], ["Ga", 0.8333, 1.0, 0.4363], ["Ga", 0.6667, 0.1667, 0.4363], ["Ga", 0.8333, 0.5, 0.4363], ["Ga", 0.0, 0.8333, 0.4363], ["Ga", 1.0, 0.3333, 0.4363], ["N", 0.0, 0.5, 0.4226], ["N", 0.1667, 0.8333, 0.4226], ["N", 0.0, 0.0, 0.4226], ["N", 0.1667, 0.3333, 0.4226], ["N", 0.3333, 0.6667, 0.4226], ["N", 0.3333, 0.1667, 0.4226], ["N", 0.5, 0.5, 0.4226], ["N", 0.6667, 0.8333, 0.4226], ["N", 0.5, 0.0, 0.4226], ["N", 0.6667, 0.3333, 0.4226], ["N", 0.8333, 0.6667, 0.4226], ["N", 0.8333, 0.1667, 0.4226], ["Ga", 0.0, 0.5, 0.3804], ["Ga", 0.1667, 0.8333, 0.3804], ["Ga", 0.0, 0.0, 0.3804], ["Ga", 0.1667, 0.3333, 0.3804], ["Ga", 0.3333, 0.6667, 0.3804], ["Ga", 0.3333, 0.1667, 0.3804], ["Ga", 0.5, 0.5, 0.3804], ["Ga", 0.6667, 0.8333, 0.3804], ["Ga", 0.5, 0.0, 0.3804], ["Ga", 0.6667, 0.3333, 0.3804], ["Ga", 0.8333, 0.6667, 0.3804], ["Ga", 0.8333, 0.1667, 0.3804], ["N", 0.1667, 0.6667, 0.3666], ["N", 0.3333, 1.0, 0.3666], ["N", 0.1667, 0.1667, 0.3666], ["N", 0.3333, 0.5, 0.3666], ["N", 0.5, 0.8333, 0.3666], ["N", 0.5, 0.3333, 0.3666], ["N", 0.6667, 0.6667, 0.3666], ["N", 0.8333, 1.0, 0.3666], ["N", 0.6667, 0.1667, 0.3666], ["N", 0.8333, 0.5, 0.3666], ["N", 0.0, 0.8333, 0.3666], ["N", 1.0, 0.3333, 0.3666], ["H", 0.3333, 1.0, 0.3447], ["H", 0.1667, 0.1667, 0.3447], ["H", 0.3333, 0.5, 0.3447], ["H", 0.5, 0.8333, 0.3447], ["H", 0.6667, 0.6667, 0.3447], ["H", 0.6667, 0.1667, 0.3447], ["H", 0.8333, 0.5, 0.3447], ["H", 0.0, 0.8333, 0.3447], ["H", 1.0, 0.3333, 0.3447], ["Ga", 0.995, 0.4946, 0.0004], ["Ga", 0.1654, 0.8326, 0.9999], ["Ga", 0.9987, 0.0006, 0.9999], ["Ga", 0.1639, 0.3309, 0.999], ["Ga", 0.3292, 0.6654, 0.9997], ["Ga", 0.3339, 0.1675, 0.9995], ["Ga", 0.4981, 0.4985, 0.0007], ["Ga", 0.6649, 0.833, 0.0009], ["Ga", 0.4979, 0.9977, 0.0006], ["Ga", 0.6653, 0.329, 0.9996], ["Ga", 0.8321, 0.6652, 0.0018], ["Ga", 0.8309, 0.1627, 0.9997], ["N", 0.1616, 0.6638, 0.0138], ["N", 0.3318, 0.9999, 0.0136], ["N", 0.168, 0.1671, 0.0137], ["N", 0.3313, 0.4994, 0.0131], ["N", 0.4972, 0.8307, 0.0139], ["N", 0.5007, 0.333, 0.0135], ["N", 0.6646, 0.6657, 0.0142], ["N", 0.8315, 0.9975, 0.0142], ["N", 0.665, 0.163, 0.0141], ["N", 0.8292, 0.4967, 0.014], ["N", 0.9992, 0.8334, 0.0137], ["N", 0.9977, 0.3299, 0.0137], ["Ga", 0.1659, 0.6664, 0.0557], ["Ga", 0.3331, 0.0003, 0.0557], ["Ga", 0.1672, 0.1671, 0.0555], ["Ga", 0.3327, 0.4999, 0.0555], ["Ga", 0.4995, 0.833, 0.0559], ["Ga", 0.5002, 0.3331, 0.0557], ["Ga", 0.6663, 0.6666, 0.0562], ["Ga", 0.8334, 0.0, 0.0559], ["Ga", 0.6668, 0.1662, 0.0558], ["Ga", 0.8327, 0.4992, 0.056], ["Ga", 0.0004, 0.834, 0.0558], ["Ga", 0.9999, 0.3327, 0.0556], ["N", 0.0, 0.5, 0.0697], ["N", 0.1667, 0.8333, 0.0697], ["N", 0.0, 0.0, 0.0697], ["N", 0.1667, 0.3333, 0.0697], ["N", 0.3333, 0.6667, 0.0697], ["N", 0.3333, 0.1667, 0.0697], ["N", 0.5, 0.5, 0.0697], ["N", 0.6667, 0.8333, 0.0697], ["N", 0.5, 0.0, 0.0697], ["N", 0.6667, 0.3333, 0.0697], ["N", 0.8333, 0.6667, 0.0697], ["N", 0.8333, 0.1667, 0.0697], ["Ga", 0.0, 0.5, 0.1118], ["Ga", 0.1667, 0.8333, 0.1118], ["Ga", 0.0, 0.0, 0.1118], ["Ga", 0.1667, 0.3333, 0.1118], ["Ga", 0.3333, 0.6667, 0.1118], ["Ga", 0.3333, 0.1667, 0.1118], ["Ga", 0.5, 0.5, 0.1118], ["Ga", 0.6667, 0.8333, 0.1118], ["Ga", 0.5, 0.0, 0.1118], ["Ga", 0.6667, 0.3333, 0.1118], ["Ga", 0.8333, 0.6667, 0.1118], ["Ga", 0.8333, 0.1667, 0.1118], ["N", 0.1667, 0.6667, 0.1256], ["N", 0.3333, 1.0, 0.1256], ["N", 0.1667, 0.1667, 0.1256], ["N", 0.3333, 0.5, 0.1256], ["N", 0.5, 0.8333, 0.1256], ["N", 0.5, 0.3333, 0.1256], ["N", 0.6667, 0.6667, 0.1256], ["N", 0.8333, 1.0, 0.1256], ["N", 0.6667, 0.1667, 0.1256], ["N", 0.8333, 0.5, 0.1256], ["N", 0.0, 0.8333, 0.1256], ["N", 1.0, 0.3333, 0.1256], ["Ga", 0.1667, 0.6667, 0.1678], ["Ga", 0.3333, 1.0, 0.1678], ["Ga", 0.1667, 0.1667, 0.1678], ["Ga", 0.3333, 0.5, 0.1678], ["Ga", 0.5, 0.8333, 0.1678], ["Ga", 0.5, 0.3333, 0.1678], ["Ga", 0.6667, 0.6667, 0.1678], ["Ga", 0.8333, 1.0, 0.1678], ["Ga", 0.6667, 0.1667, 0.1678], ["Ga", 0.8333, 0.5, 0.1678], ["Ga", 0.0, 0.8333, 0.1678], ["Ga", 1.0, 0.3333, 0.1678], ["N", 0.0, 0.5, 0.1815], ["N", 0.1667, 0.8333, 0.1815], ["N", 0.0, 0.0, 0.1815], ["N", 0.1667, 0.3333, 0.1815], ["N", 0.3333, 0.6667, 0.1815], ["N", 0.3333, 0.1667, 0.1815], ["N", 0.5, 0.5, 0.1815], ["N", 0.6667, 0.8333, 0.1815], ["N", 0.5, 0.0, 0.1815], ["N", 0.6667, 0.3333, 0.1815], ["N", 0.8333, 0.6667, 0.1815], ["N", 0.8333, 0.1667, 0.1815], ["Ga", 0.0, 0.5, 0.2237], ["Ga", 0.1667, 0.8333, 0.2237], ["Ga", 0.0, 0.0, 0.2237], ["Ga", 0.1667, 0.3333, 0.2237], ["Ga", 0.3333, 0.6667, 0.2237], ["Ga", 0.3333, 0.1667, 0.2237], ["Ga", 0.5, 0.5, 0.2237], ["Ga", 0.6667, 0.8333, 0.2237], ["Ga", 0.5, 0.0, 0.2237], ["Ga", 0.6667, 0.3333, 0.2237], ["Ga", 0.8333, 0.6667, 0.2237], ["Ga", 0.8333, 0.1667, 0.2237], ["N", 0.1667, 0.6667, 0.2375], ["N", 0.3333, 1.0, 0.2375], ["N", 0.1667, 0.1667, 0.2375], ["N", 0.3333, 0.5, 0.2375], ["N", 0.5, 0.8333, 0.2375], ["N", 0.5, 0.3333, 0.2375], ["N", 0.6667, 0.6667, 0.2375], ["N", 0.8333, 1.0, 0.2375], ["N", 0.6667, 0.1667, 0.2375], ["N", 0.8333, 0.5, 0.2375], ["N", 0.0, 0.8333, 0.2375], ["N", 1.0, 0.3333, 0.2375], ["H", 0.3333, 1.0, 0.2594], ["H", 0.1667, 0.1667, 0.2594], ["H", 0.3333, 0.5, 0.2594], ["H", 0.5, 0.8333, 0.2594], ["H", 0.6667, 0.6667, 0.2594], ["H", 0.6667, 0.1667, 0.2594], ["H", 0.8333, 0.5, 0.2594], ["H", 0.0, 0.8333, 0.2594], ["H", 1.0, 0.3333, 0.2594], ["O", 0.0779, 0.1712, 0.7443], ["Ti", 0.1777, 0.6717, 0.6785], ["O", 0.8503, 0.1843, 0.6449], ["Ti", 0.0348, 0.6213, 0.8843], ["O", 0.1596, 0.3033, 0.8592], ["O", 0.4412, 0.7264, 0.7413], ["O", 0.1334, 0.0995, 0.6986], ["Ti", 0.3698, 0.8421, 0.7315], ["Zn", 0.1716, 0.0079, 0.9398], ["Ti", 0.0026, 0.3137, 0.8471], ["O", 0.4903, 0.9977, 0.8599], ["Zn", 0.7793, 0.7431, 0.7695], ["O", 0.7785, 0.3772, 0.8035], ["Zn", 0.3593, 0.0011, 0.6632], ["O", 0.9985, 0.7717, 0.9079], ["Zn", 0.6636, 0.9821, 0.936], ["Ti", 0.4037, 0.5665, 0.7635], ["Zn", 0.4729, 0.8026, 0.8738], ["Zn", 0.8074, 0.3678, 0.7341], ["O", 0.3879, 0.3999, 0.7498], ["O", 0.8455, 0.2358, 0.754], ["Zn", 0.1261, 0.1135, 0.8738], ["O", 0.6607, 0.1604, 0.9164], ["O", 0.4055, 0.8148, 0.8148], ["Ti", 0.4874, 0.9992, 0.8195], ["Ti", 0.2549, 0.2238, 0.7279], ["Zn", 0.7177, 0.0662, 0.7333], ["O", 0.5227, 0.0144, 0.7407], ["Zn", 0.8029, 0.9893, 0.8705], ["O", 0.34, 0.9989, 0.9182], ["Zn", 0.001, 0.6985, 0.7264], ["O", 0.5335, 0.0154, 0.6429], ["O", 0.6986, 0.6731, 0.9079], ["O", 0.3341, 0.1562, 0.644], ["Ti", 0.9612, 0.9804, 0.7225], ["O", 0.3139, 0.46, 0.9109], ["Zn", 0.9947, 0.6621, 0.944], ["O", 0.0267, 0.4804, 0.8607], ["O", 0.0105, 0.0206, 0.9609], ["O", 0.1682, 0.7678, 0.8636], ["O", 0.6852, 0.3441, 0.6436], ["Zn", 0.657, 0.6582, 0.662], ["Zn", 0.4946, 0.321, 0.6644], ["Ti", 0.8637, 0.7625, 0.8859], ["Zn", 0.28, 0.1015, 0.8203], ["O", 0.9398, 0.9254, 0.8613], ["Zn", 0.1668, 0.9419, 0.768], ["Ti", 0.8279, 0.4982, 0.6684], ["O", 0.6612, 0.2948, 0.9604], ["Zn", 0.9888, 0.8297, 0.6617], ["O", 0.9998, 0.0019, 0.6421], ["O", 0.9315, 0.5459, 0.7539], ["O", 0.9911, 0.2837, 0.8088], ["O", 0.5118, 0.509, 0.9602], ["O", 0.3108, 0.6779, 0.9605], ["Ti", 0.9031, 0.5489, 0.7946], ["O", 0.8217, 0.656, 0.6434], ["O", 0.2787, 0.1029, 0.8598], ["O", 0.5215, 0.1654, 0.6854], ["O", 0.9883, 0.8523, 0.7428], ["O", 0.6624, 0.8181, 0.9605], ["Zn", 0.3445, 0.5175, 0.6652], ["Zn", 0.3342, 0.3399, 0.9399], ["Ti", 0.6681, 0.6656, 0.9463], ["O", 0.1756, 0.3319, 0.6445], ["Zn", 0.1686, 0.1607, 0.6592], ["O", 0.6848, 0.5085, 0.6913], ["O", 0.3614, 0.8483, 0.6888], ["O", 0.484, 0.9822, 0.9607], ["O", 0.8345, 0.6114, 0.8667], ["O", 0.8173, 0.3505, 0.691], ["O", 0.3999, 0.3422, 0.6996], ["O", 0.3374, 0.617, 0.8596], ["O", 0.1647, 0.3317, 0.9594], ["O", 0.6535, 0.0264, 0.8066], ["Ti", 0.9807, 0.139, 0.9339], ["O", 0.5279, 0.3173, 0.9124], ["O", 0.8288, 0.1497, 0.9602], ["Zn", 0.7936, 0.2168, 0.7957], ["O", 0.5218, 0.6772, 0.6864], ["O", 0.6738, 0.838, 0.6424], ["O", 0.4327, 0.1057, 0.799], ["O", 0.6382, 0.8355, 0.852], ["O", 0.8415, 0.4592, 0.9094], ["Ti", 0.6707, 0.1701, 0.6706], ["Zn", 0.5075, 0.8299, 0.6634], ["Zn", 0.2255, 0.6706, 0.834], ["O", 0.6167, 0.3412, 0.7417], ["Zn", 0.8294, 0.9982, 0.6624], ["O", 0.1483, 0.6433, 0.9155], ["O", 0.4753, 0.8407, 0.9136], ["O", 0.8777, 0.8792, 0.6898], ["Zn", 0.1695, 0.4881, 0.9344], ["O", 0.328, 0.6769, 0.6444], ["O", 0.9852, 0.6581, 0.6858], ["Ti", 0.3425, 0.831, 0.9379], ["O", 0.1649, 0.8354, 0.9597], ["O", 0.8214, 0.6641, 0.9615], ["O", 0.9849, 0.5081, 0.6438], ["Zn", 0.9401, 0.8756, 0.8192], ["O", 0.9671, 0.481, 0.9609], ["O", 0.3006, 0.1087, 0.7447], ["Zn", 0.6266, 0.7726, 0.7192], ["O", 0.1757, 0.6906, 0.7194], ["Ti", 0.335, 0.4612, 0.873], ["Zn", 0.156, 0.6293, 0.7657], ["Zn", 0.0469, 0.2966, 0.7677], ["O", 0.1658, 0.5051, 0.684], ["O", 0.2606, 0.8367, 0.7624], ["O", 0.8646, 0.6899, 0.7998], ["Zn", 0.3033, 0.9619, 0.8772], ["O", 0.0839, 0.609, 0.8053], ["O", 0.1113, 0.9994, 0.8009], ["O", 0.7057, 0.046, 0.6903], ["O", 0.1297, 0.1372, 0.9146], ["O", 0.7838, 0.9329, 0.7373], ["Ti", 0.5619, 0.4504, 0.7241], ["O", 0.774, 0.8683, 0.7992], ["O", 0.5001, 0.465, 0.867], ["Zn", 0.6653, 0.1662, 0.8743], ["O", 0.4993, 0.6441, 0.7964], ["O", 0.4912, 0.4856, 0.6439], ["O", 0.2149, 0.4911, 0.7672], ["Ti", 0.8374, 0.3314, 0.934], ["O", 0.8316, 0.0066, 0.9122], ["O", 0.3519, 0.1811, 0.9591], ["O", 0.8358, 0.1714, 0.8599], ["O", 0.6313, 0.6241, 0.7436], ["O", 0.9796, 0.3059, 0.9191], ["Ti", 0.5097, 0.178, 0.9345], ["Zn", 0.4879, 0.1555, 0.7579], ["Ti", 0.6444, 0.4402, 0.8811], ["O", 0.6441, 0.3154, 0.8601], ["Zn", 0.0175, 0.3566, 0.6599], ["Ti", 0.6066, 0.8231, 0.813], ["O", 0.1707, 0.8381, 0.6474]]}, "definitions": "The barrier for holes is the channel's valence edge less the insulator's, and that for electrons is the insulator's conduction edge less the channel's. By our own rule, the glass's valence edge passes over one filled level for every 20 anions, which in oxides usually puts it 0.2 to 0.7 eV under the highest, and with nitrogen can put it further. Its conduction edge passes over up to as many empty levels that are spread over fewer than ten atoms.", "run_times": ["r²SCAN and HSE06 on the channel's crystal (4 atoms): 11 s on 16 vCPUs (Intel Xeon).", "melt, quench and vibrations of the glass with PET-MAD, 6 runs (120 atoms): 2,623 to 2,769 s each on 4 vCPUs (AMD EPYC).", "r²SCAN relaxation of the glass in the DFT code, 6 runs (120 atoms): 228 to 1,535 s each on 16 vCPUs (AMD EPYC, Intel Xeon).", "levels of the glass in the DFT code, once with HSE06 and twice with dielectric-dependent PBE0, 6 runs (120 atoms): 412 to 1,030 s each on 16 vCPUs (AMD EPYC, Intel Xeon).", "melt and quench of the insulator on the channel with PET-MAD, 10 runs (304 atoms): 596 to 3,582 s each on 16 vCPUs (AMD EPYC, Intel Xeon).", "r²SCAN relaxation of the stack in the DFT code, 10 runs (394 atoms): 591 to 1,697 s each on 16 vCPUs (Intel Xeon)."]}